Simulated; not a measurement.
{"formula": "Na3Sc3GeO8", "space_group": "R-3m", "property": "spin–orbit splittings at the band edges", "method": {"name": "r²SCAN with spin–orbit coupling", "program": "dft", "known_error": "In our tests on 11 semiconductors with no atom heavier than tellurium, r²SCAN's split-off energies were typically 5% under the measured ones (in Carrier and Wei, arXiv:cond-mat/0403409), while its gaps are usually too narrow, and its spin splittings have had only one test against measurement (Sakano et al., arXiv:1205.3005)."}, "notes": ["The bands, and so the gap, were made self-consistent with spin–orbit coupling, with no atom moved.", "The crystal has an inversion, which with time reversal keeps every level twofold, so no band's spins are split.", "Coordinates of k are in the reciprocal axes of the conventional cell.", "The remaining notes are on the crystal's structure and ground state.", "The gap in r²SCAN is typically 20 to 30% too narrow, by our tests."], "structure": {"cell": {"a": 6.191, "c": 16.297}, "sites": [["Na", "9d", 0.5, 0, 0.5], ["Sc", "9e", 0.5, 0, 0], ["Ge", "3a", 0, 0, 0], ["O", "6c", 0, 0, 0.2669], ["O", "18h", 0.1524, 0.8476, 0.0639]], "relaxed_in": "r²SCAN", "starting_structure": "a calculated one from the Alexandria database"}, "values": {"r²SCAN_gap_without_the_coupling_eV": 3.5, "r²SCAN_gap_with_the_coupling_eV": 3.5, "valence_top_at": "near k = (0.25, 0.25, 0)", "conduction_bottom_at": "Γ", "valence_spin_splitting_meV": 0, "valence_spin_splitting_coefficient_α_eV_Å": 0, "conduction_spin_splitting_meV": 0, "conduction_spin_splitting_coefficient_α_eV_Å": 0}, "ground_state": {"method": "r²SCAN", "program": "dft", "energy_above_hull_meV_per_atom": 51, "magnetic_order": "none"}, "notes_on_the_results": {"notes": ["Without the coupling, neither edge is a threefold level that lies clear of the other bands, so no split-off energy is given."]}, "run_times": {"this_property": ["r²SCAN+SOC single point with band energies (15 atoms, 4×4×4 k-mesh, with a search for the band edges over many further k-points): 14 s on 16 vCPUs (Intel Xeon)."]}}